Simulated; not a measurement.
{"formula": "La4IrZn", "space_group": "F-43m", "property": "relaxed structure and formation energy", "method": {"name": "r²SCAN", "program": "dft", "known_error": "On alloys and other crystals with few anions or none in our tests, it missed measured formation enthalpies by 0.05 eV per atom and volumes by 1.5% on average. Its competing phases and elements may have used any of our builds. Put on one zero, their energies agreed within 0.13 meV per atom in nine of ten, but about one magnetic run in fifty ended in another state."}, "notes": ["The values with spin–orbit coupling rest on a further run, with no atom moved. All the others leave it out.", "The hull is built from a list of measured and predicted phases of these elements, in the same method. Most of those were relaxed by a learned potential and then loosely by DFT, which in a few left the potential's cell as it was.", "In our tests the cohesive energies of 22 transition metals missed by 0.4 eV per atom on average, and a compound carries its elements' errors in proportion.", "The states at the Fermi level are averaged over about 0.1 eV.", "A label such as La1 counts that element's sites, in the structure's order.", "The formation energy is relative to double hcp La, fcc Ir and hcp Zn.", "Our list of phases has no other structure of this formula, so none was compared."], "structure": {"cell": {"a": 14.117}, "sites": [["La", "16e", 0.0995, 0.0995, 0.0995], ["La", "24f", 0.3102, 0, 0], ["La", "24g", 0.5564, 0.25, 0.25], ["Ir", "16e", 0.8909, 0.8909, 0.8909], ["Zn", "16e", 0.3248, 0.3248, 0.3248]], "relaxed_in": "r²SCAN", "before_relaxation": {"source": "a calculated one from the Alexandria database", "space_group": "F-43m", "cell": {"a": 14.15}, "sites": [["La", "16e", 0.1001, 0.1001, 0.1001], ["La", "24f", 0.3102, 0, 0], ["La", "24g", 0.5565, 0.25, 0.25], ["Ir", "16e", 0.8912, 0.8912, 0.8912], ["Zn", "16e", 0.3284, 0.3284, 0.3284]]}}, "values": {"formation_energy_eV_per_atom": -0.458, "energy_above_hull_meV_per_atom": 11, "cohesive_energy_eV_per_atom": 4.51, "band_gap_eV": 0.0, "states_at_fermi_level_per_eV_per_atom": 0.7, "unenhanced_sommerfeld_coefficient_mJ_per_K2_per_mol_of_atoms": 1.65, "density_g_per_cm3": 7.68, "volume_Å3_per_atom": 29.31, "magnetic_order": "none", "formation_energy_with_spin_orbit_eV_per_atom": -0.45, "band_gap_with_spin_orbit_eV": 0.0, "states_at_fermi_level_with_spin_orbit_per_eV_per_atom": 0.69, "dimensions_of_bonding": 3, "is_polar": false, "nearest_neighbours_Å": {"La–Ir": 2.91, "Zn–Zn": 2.99, "La–Zn": 3.5}, "neighbours": {"La1": "3 Ir at 2.95 Å, 3 Zn at 3.52 Å and 9 La (3 at 3.58, 3 at 3.73 and 3 at 3.97 Å)", "La2": "2 Zn at 3.50 Å, 10 La (2 at 3.58, 4 at 3.72 and 4 at 3.79 Å) and 2 Ir at 3.58 Å", "La3": "2 Ir at 2.91 Å (150° apart), 2 Zn at 3.59 Å and 10 La (4 at 3.72, 2 at 3.73 and 4 at 3.86 Å)", "Ir": "9 La (3 at 2.91, 3 at 2.95 and 3 at 3.58 Å)", "Zn": "3 Zn at 2.99 Å and 9 La (3 at 3.50, 3 at 3.52 and 3 at 3.59 Å) [icosahedron]"}, "lowest_mixture_of_other_formulas": [{"formula": "La5Ir2", "space_group": "C2/c", "share_of_atoms": 0.583, "formation_energy_eV_per_atom": -0.608, "structure_is_from": "the Materials Project"}, {"formula": "La2Zn", "space_group": "I4/mmm", "share_of_atoms": 0.25, "formation_energy_eV_per_atom": -0.242, "structure_is_by_analogy": true}, {"formula": "LaZn", "space_group": "Pm-3m", "share_of_atoms": 0.167, "formation_energy_eV_per_atom": -0.329, "structure_is_from": "the Materials Project"}], "energy_above_that_mixture_meV_per_atom": 11}, "notes_on_the_results": {"notes": ["DFT reaches this structure both by itself and after a learned potential has taken the relaxation's first steps. No distortion of lower symmetry was looked for, except any that an order of spins or orbitals brings, so the crystal may be unstable against one.", "The relaxed crystal is itself among the listed phases, one built by analogy with a form of La₄MgIr.", "No lower state came from starting with parallel or opposed spins."]}, "run_times": {"relaxation_and_ground_state": ["The learned potential PET-MAD, first guess at the structure, which DFT may not use (24 atoms): 20 s on 4 vCPUs (AMD EPYC).", "r²SCAN single point, 4 runs (24 atoms): from 52 s (4×4×4 k-mesh, light settings) to 99 s (5×5×5 k-mesh) on 4 vCPUs (Intel Xeon), summing to 4.8 min.", "r²SCAN single point, 8 runs (spin-polarised, light settings): from 38 s (24 atoms, 4×4×4 k-mesh) to 3.2 min (48 atoms, 32 k-points) on 16 vCPUs, summing to 13 min.", "r²SCAN relaxation, 2 runs (24 atoms): 22 s (3×3×3 k-mesh, 4 steps) and 36 s (4×4×4 k-mesh, 6 steps) on 16 vCPUs.", "r²SCAN single point with band energies (24 atoms, 4×4×4 k-mesh, bands at 32 k-points): 58 s on 16 vCPUs (Intel Xeon).", "r²SCAN single point with density of states (24 atoms, 3×3×3 k-mesh, 6×6×6 k-mesh for the density of states): 28 s on 16 vCPUs (Intel Xeon).", "r²SCAN+SOC single point with density of states (24 atoms, 3×3×3 k-mesh, 6×6×6 k-mesh for the density of states): 2.6 min on 16 vCPUs (Intel Xeon).", "Together these used 5.2 vCPU-hours."]}}